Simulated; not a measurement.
{"formula": "BaRhBi2", "space_group": "Cmcm", "property": "optical response and colour of a metal", "method": {"name": "r²SCAN+rVV10", "program": "dft", "known_error": "In our tests on 21 metals, its reflectance near 633 nm missed the measured one by 4 percentage points in the median, but by 19 to 28 in copper, TiN and AuAl₂, and in an earlier test by 38 in VN."}, "notes": ["The spectrum is that of independent particles, without local fields or spin–orbit coupling. The free electrons' damping isn't calculated, but taken as 0.1 eV. The transitions between bands are smeared by 0.1 eV, and their lifetimes, which would smooth peaks and dips, are left out.", "A reflectance is a flat surface's at normal incidence, and the colour is that of its mirror reflection in daylight. They and ε are means over polarisations. The film is free-standing and has that mean ε, and the sunlight is AM1.5G. The sphere is far smaller than the wavelength, and a value for a range is a mean over photon energy. The dip is the lowest clear local minimum from 390 to 750 nm, and its place is only rough.", "The lowest plasmon is taken as the first energy at which ε₁ rises through zero with an ε₂ under 2, or under 5 if that zero is sharp. The strongest peak of energy loss can lie far higher. Over 8 eV ε₁ often grazes zero, so the plasmon can be many eV wide, and another zero could have counted. Its energy hasn't been tested against measurement."], "values": {"unscreened_plasma_energy_of_free_electrons_eV": 3.16, "least_unscreened_plasma_energy_over_polarisations_eV": 2.16, "polarisation_of_plasmon_and_onset": "along a", "lowest_plasmon_eV": 11.58, "interband_onset_eV": null, "reflectance_percent": {"450 nm": 39, "550 nm": 47, "633 nm": 48, "650 nm": 49}, "permittivity_at_633_nm": {"ε1": -0.74, "ε2": 15}, "dip_in_reflectance": {"wavelength_nm": 410, "reflectance_percent": 35}, "interband_ε2": {"0.5 eV": 45, "0.75 eV": 37, "1 eV": 25, "1.25 eV": 20, "1.5 eV": 17, "2 eV": 15, "3 eV": 7.8, "5 eV": 8.4}, "plasmonic_quality_−ε1/ε2_at_633_nm": 0.05, "colour_CIELAB": {"L*": 74, "a*": -1, "b*": 8, "C*": 8}, "sunlight_absorbed_by_an_opaque_piece_percent": 48, "daylight_through_a_10_nm_film_percent": 34, "width_of_hyperbolic_range_eV": 0.0, "absorption_of_a_small_sphere_in_water_um2_per_um3": {"400 to 700 nm": 21, "700 to 1350 nm": 8.3}, "mean_interband_ε2_from_800_to_2500_nm": 27}, "structure": {"cell": {"a": 4.967, "b": 19.114, "c": 4.981}, "sites": [["Ba", "4c", 0, 0.1079, 0.25], ["Rh", "4c", 0, 0.3117, 0.25], ["Bi", "4c", 0, 0.4503, 0.25], ["Bi", "4c", 0, 0.7496, 0.25]], "relaxed_in": "r²SCAN+rVV10", "starting_structure": "a calculated one from the Alexandria database"}, "ground_state": {"method": "r²SCAN+rVV10", "program": "dft", "energy_above_hull_meV_per_atom": 0, "magnetic_order": "none"}, "notes_on_the_results": {"notes": ["The free electrons' plasma energy is 3.16 eV (3.9 along a, 2.2 along b and 3.2 along c). The plasmon is given for light polarised along a, where the crystal conducts best. That polarisation's ε₁ first rises through zero at 1.76 eV, but with an ε₂ of 8.9 that is too damped to count as a plasmon. The lowest zero that is sharp, or has little loss, is the plasmon at 11.58 eV.", "Up to 8 eV, the mean ε₂ of the transitions between bands has a local peak of 9.6 at 3.6 eV. For light polarised along a, the ε₂ of the transitions between bands is already over 1 at 0.3 eV, the lowest energy that is looked at, so no onset is given. A clear window, in which it stays under 1 just above the plasmon, is looked for only where the plasmon lies under 5 eV.", "At 633 nm, by axis, ε is 0.91 + 8.4i along a, −1.7 + 19i along b and −1.4 + 18i along c. Depending on the polarisation, it reflects 37% along a, 54% along b and 53% along c, a contrast of 17 points.", "The absorption of a small sphere of it in water has no strong, clear peak between 0.5 and 5 eV, but rises to 60 μm² per μm³ by 5 eV. The sphere's plasmon needs ε₁ near −3.5 and a small ε₂.", "From 0.61 eV to 3.92 eV, ε₁ is negative for one polarisation and positive for another, and that is the widest of several such stretches. But to count as hyperbolic it has to be larger in size than ε₂ in both, and no such range is 0.05 eV wide. Within that stretch it comes nearest at 2.52 eV, where ε is 3.2 + 6.6i along a, −5.7 + 12i along b and −1.1 + 9.4i along c."]}, "run_times": {"this_property": ["r²SCAN+rVV10 single point with independent-particle optics (8 atoms, 280 k-points, 85 empty bands): 53 min on 4 vCPUs (AMD EPYC)."]}}